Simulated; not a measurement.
{"formula": "Ta3Sb(PO4)6", "space_group": "R3", "property": "infrared spectrum", "method": {"name": "r²SCAN, from the harmonic vibrations at Γ and the Born charges", "program": "dft", "known_error": "In our tests of r²SCAN on 200 measured infrared and Raman lines of 41 crystals, half of the frequencies were within 1.6% and nine in ten within 7%, soft ones worst, but no intensity was compared with a measurement."}, "notes": ["By symmetry, the optical modes are 33A + 33E, seen in both Raman and infrared spectra.", "Only a few kinds of bond are examined in naming a mode's motion, so it may also stretch others.", "The lines are at their harmonic, transverse frequencies. Stability away from Γ wasn't calculated. Intensities are areas, averaged over directions and for a mole of the formula as it's written. A relative one has the largest as 100. Brackets give the direction of the field that is absorbed. Only the main shares of the kinetic energy are given.", "The values leave out spin–orbit coupling.", "The remaining notes are on the crystal's structure and ground state.", "The gap in r²SCAN is typically 20 to 30% too narrow, by our tests."], "caution": "Some of these results are doubtful; see the notes after them.", "values": {"infrared_active_lines": 66, "strongest_line_cm-1": 918, "its_intensity_km_per_mol": 9341, "total_intensity_km_per_mol": 49091, "highest_polar_longitudinal_frequency_cm-1": 1250, "lines": [{"frequency_cm-1": 70, "symmetry": "E (⊥ c)", "relative_intensity": 0, "raman_active": true, "kinetic_energy": "O 78%", "motion": "turns PO₄ groups"}, {"frequency_cm-1": 77, "symmetry": "A (∥ c)", "relative_intensity": 0, "raman_active": true, "kinetic_energy": "O 79%"}, {"frequency_cm-1": 83, "symmetry": "E (⊥ c)", "relative_intensity": 1, "raman_active": true, "kinetic_energy": "O 69%"}, {"frequency_cm-1": 97, "symmetry": "A (∥ c)", "relative_intensity": 0, "raman_active": true, "kinetic_energy": "Sb 45%, O 25%, Ta 24%"}, {"frequency_cm-1": 104, "symmetry": "E (⊥ c)", "relative_intensity": 0, "raman_active": true, "kinetic_energy": "O 45%, Sb 31%, Ta 18%"}, {"frequency_cm-1": 112, "symmetry": "A (∥ c)", "relative_intensity": 0, "raman_active": true, "kinetic_energy": "Ta 56%, O 26%"}, {"frequency_cm-1": 121, "symmetry": "E (⊥ c)", "relative_intensity": 1, "raman_active": true, "kinetic_energy": "O 38%, Ta 29%, Sb 19%"}, {"frequency_cm-1": 132, "symmetry": "E (⊥ c)", "relative_intensity": 0, "raman_active": true, "kinetic_energy": "O 57%, Ta 28%"}, {"frequency_cm-1": 143, "symmetry": "A (∥ c)", "relative_intensity": 0, "raman_active": true, "kinetic_energy": "O 76%"}, {"frequency_cm-1": 146, "symmetry": "E (⊥ c)", "relative_intensity": 0, "raman_active": true, "kinetic_energy": "O 69%"}, {"frequency_cm-1": 160, "symmetry": "A (∥ c)", "relative_intensity": 0, "raman_active": true, "kinetic_energy": "O 74%"}, {"frequency_cm-1": 166, "symmetry": "A (∥ c)", "relative_intensity": 1, "raman_active": true, "kinetic_energy": "O 61%, Ta 20%"}, {"frequency_cm-1": 171, "symmetry": "E (⊥ c)", "relative_intensity": 0, "raman_active": true, "kinetic_energy": "O 69%, Ta 17%"}, {"frequency_cm-1": 174, "symmetry": "A (∥ c)", "relative_intensity": 3, "raman_active": true, "kinetic_energy": "O 75%"}, {"frequency_cm-1": 200, "symmetry": "A (∥ c)", "relative_intensity": 2, "raman_active": true, "kinetic_energy": "O 86%", "motion": "turns PO₄ groups"}, {"frequency_cm-1": 202, "symmetry": "E (⊥ c)", "relative_intensity": 1, "raman_active": true, "kinetic_energy": "O 60%, Ta 31%"}, {"frequency_cm-1": 207, "symmetry": "E (⊥ c)", "relative_intensity": 14, "raman_active": true, "kinetic_energy": "O 69%"}, {"frequency_cm-1": 210, "symmetry": "A (∥ c)", "relative_intensity": 0, "raman_active": true, "kinetic_energy": "O 49%, Ta 46%"}, {"frequency_cm-1": 226, "symmetry": "A (∥ c)", "relative_intensity": 6, "raman_active": true, "kinetic_energy": "O 81%"}, {"frequency_cm-1": 231, "symmetry": "E (⊥ c)", "relative_intensity": 25, "raman_active": true, "kinetic_energy": "O 66%, Ta 24%"}, {"frequency_cm-1": 257, "symmetry": "A (∥ c)", "relative_intensity": 14, "raman_active": true, "kinetic_energy": "O 70%, Ta 26%"}, {"frequency_cm-1": 258, "symmetry": "E (⊥ c)", "relative_intensity": 3, "raman_active": true, "kinetic_energy": "O 72%, P 16%", "motion": "shifts PO₄ groups"}, {"frequency_cm-1": 278, "symmetry": "A (∥ c)", "relative_intensity": 1, "raman_active": true, "kinetic_energy": "O 83%"}, {"frequency_cm-1": 293, "symmetry": "E (⊥ c)", "relative_intensity": 2, "raman_active": true, "kinetic_energy": "O 91%", "motion": "turns PO₄ groups"}, {"frequency_cm-1": 303, "symmetry": "E (⊥ c)", "relative_intensity": 5, "raman_active": true, "kinetic_energy": "O 79%"}, {"frequency_cm-1": 309, "symmetry": "A (∥ c)", "relative_intensity": 0, "raman_active": true, "kinetic_energy": "O 76%", "motion": "shifts PO₄ groups"}, {"frequency_cm-1": 318, "symmetry": "E (⊥ c)", "relative_intensity": 19, "raman_active": true, "kinetic_energy": "O 86%"}, {"frequency_cm-1": 337, "symmetry": "A (∥ c)", "relative_intensity": 11, "raman_active": true, "kinetic_energy": "O 91%", "motion": "turns PO₄ groups"}, {"frequency_cm-1": 346, "symmetry": "E (⊥ c)", "relative_intensity": 3, "raman_active": true, "kinetic_energy": "O 89%"}, {"frequency_cm-1": 366, "symmetry": "A (∥ c)", "relative_intensity": 0, "raman_active": true, "kinetic_energy": "O 86%"}, {"frequency_cm-1": 380, "symmetry": "E (⊥ c)", "relative_intensity": 4, "raman_active": true, "kinetic_energy": "O 96%", "motion": "bends PO₄ groups"}, {"frequency_cm-1": 396, "symmetry": "E (⊥ c)", "relative_intensity": 0, "raman_active": true, "kinetic_energy": "O 97%", "motion": "bends PO₄ groups"}, {"frequency_cm-1": 416, "symmetry": "E (⊥ c)", "relative_intensity": 1, "raman_active": true, "kinetic_energy": "O 96%", "motion": "bends PO₄ groups"}, {"frequency_cm-1": 420, "symmetry": "A (∥ c)", "relative_intensity": 0, "raman_active": true, "kinetic_energy": "O 96%", "motion": "bends PO₄ groups"}, {"frequency_cm-1": 424, "symmetry": "A (∥ c)", "relative_intensity": 0, "raman_active": true, "kinetic_energy": "O 96%", "motion": "bends PO₄ groups"}, {"frequency_cm-1": 430, "symmetry": "A (∥ c)", "relative_intensity": 0, "raman_active": true, "kinetic_energy": "O 95%", "motion": "bends PO₄ groups"}, {"frequency_cm-1": 432, "symmetry": "E (⊥ c)", "relative_intensity": 0, "raman_active": true, "kinetic_energy": "O 95%", "motion": "bends PO₄ groups"}, {"frequency_cm-1": 457, "symmetry": "A (∥ c)", "relative_intensity": 0, "raman_active": true, "kinetic_energy": "O 89%", "motion": "bends PO₄ groups"}, {"frequency_cm-1": 541, "symmetry": "E (⊥ c)", "relative_intensity": 4, "raman_active": true, "kinetic_energy": "O 61%, P 38%", "motion": "bends PO₄ groups"}, {"frequency_cm-1": 549, "symmetry": "A (∥ c)", "relative_intensity": 0, "raman_active": true, "kinetic_energy": "O 64%, P 34%", "motion": "bends PO₄ groups"}, {"frequency_cm-1": 559, "symmetry": "A (∥ c)", "relative_intensity": 0, "raman_active": true, "kinetic_energy": "O 66%, P 33%", "motion": "bends PO₄ groups"}, {"frequency_cm-1": 563, "symmetry": "E (⊥ c)", "relative_intensity": 3, "raman_active": true, "kinetic_energy": "O 58%, P 40%", "motion": "bends PO₄ groups"}, {"frequency_cm-1": 574, "symmetry": "E (⊥ c)", "relative_intensity": 2, "raman_active": true, "kinetic_energy": "O 62%, P 36%", "motion": "bends PO₄ groups"}, {"frequency_cm-1": 587, "symmetry": "E (⊥ c)", "relative_intensity": 0, "raman_active": true, "kinetic_energy": "O 61%, P 35%", "motion": "bends PO₄ groups"}, {"frequency_cm-1": 588, "symmetry": "A (∥ c)", "relative_intensity": 0, "raman_active": true, "kinetic_energy": "O 63%, P 35%", "motion": "bends PO₄ groups"}, {"frequency_cm-1": 598, "symmetry": "A (∥ c)", "relative_intensity": 0, "raman_active": true, "kinetic_energy": "O 54%, P 42%", "motion": "bends PO₄ groups"}, {"frequency_cm-1": 625, "symmetry": "E (⊥ c)", "relative_intensity": 0, "raman_active": true, "kinetic_energy": "O 60%, P 38%", "motion": "bends PO₄ groups"}, {"frequency_cm-1": 628, "symmetry": "A (∥ c)", "relative_intensity": 6, "raman_active": true, "kinetic_energy": "O 58%, P 41%", "motion": "bends PO₄ groups"}, {"frequency_cm-1": 644, "symmetry": "E (⊥ c)", "relative_intensity": 0, "raman_active": true, "kinetic_energy": "O 62%, P 34%", "motion": "bends PO₄ groups"}, {"frequency_cm-1": 654, "symmetry": "A (∥ c)", "relative_intensity": 1, "raman_active": true, "kinetic_energy": "O 62%, P 34%", "motion": "bends PO₄ groups"}, {"frequency_cm-1": 918, "symmetry": "E (⊥ c)", "relative_intensity": 100, "raman_active": true, "kinetic_energy": "O 65%, P 35%", "motion": "stretches P–O antisymmetrically"}, {"frequency_cm-1": 927, "symmetry": "A (∥ c)", "relative_intensity": 76, "raman_active": true, "kinetic_energy": "O 65%, P 35%", "motion": "stretches P–O antisymmetrically"}, {"frequency_cm-1": 942, "symmetry": "E (⊥ c)", "relative_intensity": 97, "raman_active": true, "kinetic_energy": "O 66%, P 34%", "motion": "stretches P–O antisymmetrically"}, {"frequency_cm-1": 952, "symmetry": "A (∥ c)", "relative_intensity": 0, "raman_active": true, "kinetic_energy": "O 64%, P 36%", "motion": "stretches P–O antisymmetrically"}, {"frequency_cm-1": 957, "symmetry": "E (⊥ c)", "relative_intensity": 2, "raman_active": true, "kinetic_energy": "O 70%, P 30%", "motion": "stretches P–O antisymmetrically"}, {"frequency_cm-1": 972, "symmetry": "E (⊥ c)", "relative_intensity": 2, "raman_active": true, "kinetic_energy": "O 72%, P 28%", "motion": "stretches P–O antisymmetrically"}, {"frequency_cm-1": 1035, "symmetry": "E (⊥ c)", "relative_intensity": 6, "raman_active": true, "kinetic_energy": "O 91%", "motion": "stretches P–O"}, {"frequency_cm-1": 1041, "symmetry": "A (∥ c)", "relative_intensity": 14, "raman_active": true, "kinetic_energy": "O 92%", "motion": "stretches P–O"}, {"frequency_cm-1": 1071, "symmetry": "E (⊥ c)", "relative_intensity": 5, "raman_active": true, "kinetic_energy": "O 95%", "motion": "stretches P–O"}, {"frequency_cm-1": 1095, "symmetry": "A (∥ c)", "relative_intensity": 8, "raman_active": true, "kinetic_energy": "O 90%", "motion": "stretches P–O"}, {"frequency_cm-1": 1101, "symmetry": "E (⊥ c)", "relative_intensity": 30, "raman_active": true, "kinetic_energy": "O 63%, P 37%", "motion": "stretches P–O antisymmetrically"}, {"frequency_cm-1": 1113, "symmetry": "A (∥ c)", "relative_intensity": 14, "raman_active": true, "kinetic_energy": "O 70%, P 30%", "motion": "stretches P–O"}, {"frequency_cm-1": 1152, "symmetry": "E (⊥ c)", "relative_intensity": 25, "raman_active": true, "kinetic_energy": "O 61%, P 39%", "motion": "stretches P–O antisymmetrically"}, {"frequency_cm-1": 1198, "symmetry": "A (∥ c)", "relative_intensity": 2, "raman_active": true, "kinetic_energy": "O 71%, P 29%", "motion": "stretches P–O antisymmetrically"}, {"frequency_cm-1": 1212, "symmetry": "A (∥ c)", "relative_intensity": 4, "raman_active": true, "kinetic_energy": "O 73%, P 27%", "motion": "stretches P–O antisymmetrically"}, {"frequency_cm-1": 1250, "symmetry": "A (∥ c)", "relative_intensity": 0, "raman_active": true, "kinetic_energy": "O 63%, P 37%", "motion": "stretches P–O antisymmetrically"}]}, "structure": {"cell": {"a": 8.726, "c": 22.379}, "sites": [["Ta", "3a", 0, 0, 0], ["Ta", "3a", 0, 0, 0.2175], ["Ta", "3a", 0, 0, 0.4986], ["Sb", "3a", 0, 0, 0.7191], ["P", "9b", 0.0006, 0.7153, 0.6074], ["P", "9b", 0.0235, 0.2802, 0.1077], ["O", "9b", 0.0204, 0.8249, 0.5507], ["O", "9b", 0.0458, 0.1951, 0.1646], ["O", "9b", 0.0753, 0.2074, 0.0529], ["O", "9b", 0.075, 0.494, 0.4365], ["O", "9b", 0.1501, 0.6848, 0.9294], ["O", "9b", 0.164, 0.4785, 0.1138], ["O", "9b", 0.1738, 0.7316, 0.3259], ["O", "9b", 0.1825, 0.729, 0.619]], "relaxed_in": "r²SCAN", "starting_structure": "a calculated one from the Materials Project"}, "ground_state": {"method": "r²SCAN", "program": "dft", "energy_above_hull_meV_per_atom": 0, "magnetic_order": "none"}, "notes_on_the_results": {"notes": ["The second strongest line, at 942 cm⁻¹, is 97% as strong as the strongest, so a small error could make them change places.", "The Born charges, as means over directions and each element's atoms, are 6.86 for Ta, 5.07 for Sb, 4.61 for P and −2.22 for O. A line's dipole needn't follow from the mean Born charges, since their principal values run from 3.48 to 5.63 for P and from −5.06 to −0.87 for O."]}, "run_times": {"this_property": ["r²SCAN DFPT Γ-point phonons, permittivity and Born charges with their ground state (34 atoms, 3×3×3 k-mesh, further k-points of its own for the field's response): 2.8 min on 16 vCPUs (Intel Xeon)."]}}